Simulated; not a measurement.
{"formula": "Mg4MnSe5", "space_group": "I-4", "property": "band gap", "method": {"name": "HSE06, without phonons or spin–orbit coupling", "program": "dft", "known_error": "In our tests on eight chalcogenides of divalent manganese, HSE06 missed the measured gap by 0.3 eV on average, and was about 1 eV too narrow in the one oxide."}, "notes": ["Whether the gap is direct is judged in the zone of the magnetic cell, which is twice as large as the crystal's primitive cell and folds its bands.", "Excitations within a partly filled d shell can absorb light far below this gap.", "The remaining notes are on the crystal's structure and ground state.", "r²SCAN+rVV10 can choose the wrong magnetic order, or give one to a crystal that really has none."], "caution": "The crystal's structure or ground state is in some doubt; see the notes after the results.", "values": {"band_gap_eV": 3.35, "gap_type": "direct", "least_direct_gap_eV": 3.35}, "structure": {"cell": {"a": 9.348, "c": 5.913}, "sites": [["Mg", "8g", 0.1002, 0.2994, 0.4993], ["Mn", "2a", 0, 0, 0], ["Se", "2c", 0, 0.5, 0.25], ["Se", "8g", 0.0988, 0.8013, 0.7525]], "relaxed_in": "r²SCAN+rVV10", "starting_structure": "a calculated one, made by putting other elements into a structure from the Materials Project or the Crystallography Open Database and relaxing it with the learned potential PET-OMat"}, "ground_state": {"method": "r²SCAN+rVV10", "program": "dft", "energy_above_hull_meV_per_atom": 31, "band_gap_eV": 2.8, "magnetic_order": "antiferromagnetic", "kind_of_order_is_decided_in_this_method": false}, "notes_on_the_results": {"notes": ["The remaining notes are on the crystal's structure and ground state.", "The magnetic order is undecided, since the lowest states are too close to rank with confidence.", "The gap depends on the order: in r²SCAN+rVV10 and on the same k-points, another state, with a net moment of 5.0 μB per formula unit, has a gap that is 0.21 eV narrower."]}, "run_times": {"this_property": ["HSE06 single point with band energies (20 atoms, 18 k-points, bands at 6 k-points, spin-polarised): 1.8 min on 32 vCPUs (AMD EPYC)."]}}